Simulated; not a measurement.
{"formula": "Na2NpPuCl8", "space_group": "P2/m", "property": "effective masses", "method": {"name": "r²SCAN+rVV10 without spin–orbit coupling or phonons, as the bare bands' conductivity masses, averaged over each edge's carriers at 300 K", "program": "The DFT code and BoltzTraP2 26.3.1"}, "notes": ["A carrier's mass is the harmonic mean over directions.", "The distance to the next band is the least at one k-point, among the states within 0.1 eV of the edge.", "A density-of-states mass is that of one band with both spins which would hold as many carriers.", "The moments are held in their order, which a real crystal may have lost at 300 K. Another order, even of nearly the same energy, can halve or double a heavy mass.", "Values are capped at 50 mₑ. A heavier mass is only rough, and the interpolation's noise can make it far too light.", "In reality an actinide's 5f bands are much changed by spin–orbit coupling and by correlation, which are left out, so the figures for any edge that is made of them are only a rough guide.", "Coordinates of k are in the reciprocal axes of the conventional cell.", "The remaining notes are on the crystal's structure and ground state.", "A partly filled 5f shell has several states in r²SCAN, and a calculation can end in one that is up to 0.1 eV per atom above the lowest, with another gap and another ranking of the magnetic orders.", "The ground state's moments on neptunium and plutonium are the spins alone, without the orbital moments that spin–orbit coupling brings. The real moments on neptunium and plutonium, and their order, may be quite different, or they may vanish.", "r²SCAN puts the filled 5f levels of neptunium and plutonium too high and the empty ones too low, so the real gap may be much wider than r²SCAN's, as it was by 1.5 to 2 eV in our tests of three dioxides.", "r²SCAN+rVV10 can choose the wrong magnetic order, or give one to a crystal that really has none."], "caution": "Some of these results are doubtful; see the notes after them.", "structure": {"cell": {"a": 6.231, "b": 8.491, "c": 6.393, "beta": 91.64}, "sites": [["Na", "2i", 0, 0.2507, 0], ["Np", "1g", 0.5, 0, 0.5], ["Pu", "1h", 0.5, 0.5, 0.5], ["Cl", "2m", 0.2381, 0, 0.1568], ["Cl", "2n", 0.2387, 0.5, 0.1625], ["Cl", "4o", 0.2673, 0.2508, 0.6545]], "relaxed_in": "r²SCAN+rVV10", "starting_structure": "a calculated one from the Alexandria database"}, "values": {"electron_mass_mₑ": "over 50", "electron_masses_by_direction_mₑ": {"along b": 47, "at 4° from c": "over 50", "at 4° from the normal to the bc plane": "over 50"}, "electron_density_of_states_mass_mₑ": 15, "effective_density_of_conduction_states_at_300_K_per_cm3": 1.4e+21, "conduction_bottom_at": "zone-boundary point k = (0.5, 0, 0)", "distance_to_the_next_conduction_band_of_its_spin_eV": 0.18, "distance_to_the_conduction_bottom_of_the_other_spin_eV": 1.59, "hole_mass_mₑ": 11, "hole_masses_by_direction_mₑ": {"along [101]": 3.7, "at 2° from [10−1]": "over 50", "along b": "over 50"}, "hole_density_of_states_mass_mₑ": 8.7, "effective_density_of_valence_states_at_300_K_per_cm3": 6.4e+20, "valence_top_at": "zone-boundary point k = (0, 0.5, 0)", "distance_to_the_next_valence_band_of_its_spin_eV": 0.07, "distance_to_the_valence_top_of_the_other_spin_eV": 2.59}, "ground_state": {"method": "r²SCAN+rVV10", "program": "dft", "energy_above_hull_meV_per_atom": 75, "magnetic_order": "ferromagnetic", "kind_of_order_is_decided_in_this_method": false}, "notes_on_the_results": {"notes": ["The conduction band comes within 0.02 eV of its bottom at Γ too.", "Electrons, whose edge lies at the zone-boundary point k = (0.5, 0, 0): 46.7 mₑ along b, 110 at 4° from c and 1300 at 4° from the normal to the bc plane, with a harmonic mean of 96. Their band comes within 0.02 eV of that edge at Γ, where the gap counts as direct. Their density-of-states mass, that of one band with both spins which would hold as many carriers as all their valleys do, is 14.5 mₑ. At the edge's own wavevector, the next band of its spin lies 0.20 eV higher. Among the states within 0.1 eV of the edge, that vertical distance falls to about 0.18 eV. The other spin's edge lies about 1.59 eV higher.", "The valence band comes within 0.02 eV of its top at Γ too.", "Holes, whose edge lies at the zone-boundary point k = (0, 0.5, 0): 3.70 mₑ along [101], 150 at 2° from [10−1] and over 770 along b, with a harmonic mean of 10.8. Their band comes within 0.02 eV of that edge at Γ, where the gap counts as direct. Their density-of-states mass, that of one band with both spins which would hold as many carriers as all their valleys do, is 8.68 mₑ. At the edge's own wavevector, the next band of its spin lies 0.29 eV lower. Among the states within 0.1 eV of the edge, that vertical distance falls to about 0.07 eV. The other spin's edge lies about 2.59 eV lower.", "The gap of these bands, 0.67 eV, is well under HSE06's, 2.69, so their edges may be other states than the real ones, or have other shapes.", "The remaining notes are on the crystal's structure and ground state.", "The magnetic order is undecided, since the runs disagree on how the lowest states rank.", "The magnetic order is in doubt, since the runs that ranked the orders may have filled the orbitals differently."], "on_the_method": {"known_error": "We have no test on magnets or on bands as narrow as its electrons' and holes', whose masses depend strongly on the functional, and whose real carriers often hop as small polarons."}}, "run_times": {"this_property": ["r²SCAN+rVV10 single point with band energies, 5 runs (12 atoms, 108 k-points, spin-polarised): from 2.6 min (bands at 52 k-points) to 3.1 min (bands at 320 k-points) on 16 vCPUs (Intel Xeon), summing to 14 min.", "BoltzTraP2, band interpolation and Boltzmann transport (12 atoms, 7 bands, 219 irreducible k-points): 4 s on 4 vCPUs (AMD EPYC).", "Together these used 3.8 vCPU-hours."]}}